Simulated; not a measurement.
{"formula": "PdGaCrO6", "space_group": "P4_2nm", "property": "electronic permittivity and Born charges", "method": {"name": "HSE06 perturbation theory, with the ions held, on the structure from r²SCAN, in its magnetic order", "program": "dft", "known_error": "In our tests of HSE06 on 15 magnetic insulators, beside four in which it gave no value or didn't finish, the electronic permittivity was typically 6% from the measured one, and no crystal's mean error was much over 10%, except in two compounds of Eu, whose values were 20 and 51% too high."}, "notes": ["The indices and the reflectance, at normal incidence, hold well below the gap and above the vibrations, and the polarisability is by Clausius and Mossotti's relation. A single permittivity is a mean over directions, and the single index and the reflectance follow from the mean electronic permittivity. The principal indices are listed lowest first, and the birefringence is their spread.", "Tensors have x along a and y in the plane of a and b, and a Born tensor is that of the atom at its site's listed position, with a row for each direction of the field. An element's sites are numbered in the structure's order.", "The structure's stability wasn't tested in HSE06.", "The remaining notes are on the crystal's structure and ground state.", "r²SCAN can choose the wrong magnetic order, or give one to a crystal that really has none."], "caution": "Some of these results are doubtful; see the notes after them.", "values": {"electronic_permittivity": 10.9, "refractive_index": 3.3, "principal_refractive_indices": [3.214, 3.214, 3.462], "birefringence": 0.248, "reflectance_below_the_gap": 0.286, "electronic_polarisability_Å3_per_formula_unit": 16.4, "electronic_permittivity_tensor": [[10.3, 0, 0], [0, 10.3, 0], [0, 0, 12.0]], "born_charges_e": [{"site": "Pd", "mean": 4.11, "tensor": [[3.73, -1.06, 0], [-1.06, 3.73, 0], [0, 0, 4.89]]}, {"site": "Ga", "mean": 4.13, "tensor": [[3.92, -0.98, 0], [-0.98, 3.92, 0], [0, 0, 4.54]]}, {"site": "Cr", "mean": 7.99, "tensor": [[7.91, -2.06, 0], [-2.06, 7.91, 0], [0, 0, 8.17]]}, {"site": "O1", "mean": -2.71, "tensor": [[-2.77, -1.56, 1.48], [-1.56, -2.77, 1.48], [0.3, 0.3, -2.6]]}, {"site": "O2", "mean": -2.53, "tensor": [[-1.92, -0.83, -0.04], [-0.83, -1.92, -0.04], [-0.76, -0.76, -3.75]]}, {"site": "O3", "mean": -2.87, "tensor": [[-3.09, -1.94, 0.07], [-1.94, -3.09, 0.07], [-1.07, -1.07, -2.45]]}]}, "structure": {"cell": {"a": 4.47, "c": 8.937}, "sites": [["Pd", "2a", 0, 0, 0], ["Ga", "2a", 0, 0, 0.3323], ["Cr", "2a", 0, 0, 0.665], ["O", "4c", 0.1887, 0.1887, 0.5045], ["O", "4c", 0.1906, 0.1906, 0.8234], ["O", "4c", 0.2038, 0.2038, 0.1689]], "relaxed_in": "r²SCAN", "starting_structure": "a calculated one from the Alexandria database"}, "ground_state": {"method": "r²SCAN", "program": "dft", "energy_above_hull_meV_per_atom": 70, "magnetic_order": "antiferromagnetic"}, "notes_on_the_results": {"notes": ["Where the gap without exact exchange is narrow or closed, as it is here, HSE06's electronic permittivity can be far off.", "The remaining notes are on the crystal's structure and ground state.", "Without a U, the gap in r²SCAN of a compound with moments on an open d shell can be several times too narrow."]}, "run_times": {"this_property": ["HSE06 single point (18 atoms, 75 k-points, spin-polarised): 71 s on 16 vCPUs (AMD EPYC).", "HSE06 DFPT permittivity and Born charges with their ground state (18 atoms, 75 k-points, further k-points of its own for the field's response, spin-polarised): 19 min on 32 vCPUs (AMD EPYC).", "Together these used 10 vCPU-hours."]}}